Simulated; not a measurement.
{"fragment": "SiN", "formula": "SiN", "face": "CoAl(110)", "about": "Part of a survey of atoms and small clusters of C, B, Si and P, some with N or O, which a precursor or co-reactant might leave in the thermal atomic layer deposition of CoAl on itself. The slab was cut from the crystal at rev-vdW-DF2's lattice (a = 2.839 Å), and is 6.2 Å thick, with its lowest 50% of atoms held and Al and Co outermost. It's the face that NiAl and RhAl have lowest in rev-vdW-DF2, and its surface energy is 5% above that of CoAl's own lowest, (210), at the middle of the film's range of chemical potentials. In rev-vdW-DF2's tests of this slab with Cl, CO and an adatom, a finer k-mesh than the energies' moved an energy of adsorption by up to 0.02 eV (0.8%), a wider cell (where the site was the same) by 0.006 eV (0.3%), and more held layers by 0.04 eV (1.9%), where the percentages are of those energies' mean size. The clean slab has no moment in rev-vdW-DF2, but r²SCAN+rVV10 has a magnetic state that is 41 meV an atom lower, which isn't used.", "method": "Plane-wave PAW DFT. rev-vdW-DF2 made the structures and vibrations, from starts that learned potentials proposed, and r²SCAN+rVV10, optB88-vdW and RPBE are single points on those structures. optB88-vdW is close kin to rev-vdW-DF2, so their agreement shows little, and RPBE has no dispersion, so it binds large fragments too weakly. A star marks what is adsorbed. Each fragment is alone in its cell on a clean face, where a film that grows is crowded and rough. Energies are electronic, with no zero-point energy unless they say so. The slab is Al32Co32, with its lowest 32 atoms held, in a cell of 0.91 nm² by 22.5 Å, with a dipole correction. Its k-mesh is 2×2 shifted for structures and 3×3 shifted for energies, which are extrapolated from a Gaussian smearing of 0.2 eV. Each energy had a search for lower electronic states. rev-vdW-DF2's also tested for a magnet, and the other methods have spin only where it found one. Free molecules and solids were relaxed in rev-vdW-DF2 too, in cells and meshes of their own, and each method has one cutoff for them and the slab. Atoms count as bonded within 1.22 times the sum of their covalent radii plus 0.1 Å, and hollows of different stacking aren't told apart. Wavenumbers are with the slab held still, so by the reduced mass the stretch of a bond to one of its atoms is too low, by up to about half where that atom is much the lighter.", "search": "The learned potential PET-MAD relaxed 40 starts, which were made by docking it at random sites. It then tried 16 changes to the lowest. Another learned potential relaxed 48 more starts. DFT relaxed 2 of the proposed structures.", "known_errors": ["Against 9 binding energies of H, O and small molecules on Ru, Rh and Ir, derived from measurements, the mean absolute error was 0.33 eV (29% of the mean size) in rev-vdW-DF2, 0.49 (43%) in r²SCAN+rVV10, 0.33 (29%) in optB88-vdW and 0.29 (25%) in RPBE. In rev-vdW-DF2, all of them were too strong. RPBE's error is mostly that of NH₃ and two alkanes, which it binds too weakly or not at all. In rev-vdW-DF2, 7 differences between them of over 0.2 eV (0.61 on average) were 25% off, and 100% had the right sign. So rev-vdW-DF2 missed our pass mark (0.2 eV and 25%, with differences under 50% off and 85% right in sign). Trends between faces are barely tested. No measured case had a halogen, a precursor or a large ligand, or was on Mo or a compound.", "No measured case had B, Si, P, a bare cluster or a C–C scission, and the error in an energy of formation grows with each atom.", "A random 75 early fragments were searched again, about three times as hard and from another seed. In rev-vdW-DF2 that found a state over 0.1 eV lower (3% of a mean formation energy) in 6 of them, by at most 0.8 eV. The larger ones among them had had about 50 to 65 starts on PET-MAD, where later ones have 112."], "formation_energy_eV": {"reaction": "NH3(g) + SiH4(g) → SiN* + 3.5 H2(g)", "rev-vdW-DF2": -0.55, "r²SCAN+rVV10": -0.42, "optB88-vdW": -0.55, "RPBE": 0.21, "range": "0.76 eV, 176% of their mean size (0.13 eV without RPBE)", "signs": "differ, but only by RPBE's"}, "in_rev-vdW-DF2": {"bonded": "N to 1 Al and 2 Co; Si to 1 Al and 2 Co", "bonds_to_the_slab_Å": {"N1–Al(s)": [1.82], "N1–Co(s)": [1.99, 1.99], "Si2–Co(s)": [2.56, 2.56], "Si2–Al(s)": [2.62]}, "own_bonds_Å": {"N1–Si2": 1.69}, "bader_charge_e": -1.1, "bader_charges_e": {"N1": -1.89, "Si2": 0.79}, "work_function_eV": {"clean": 5.0, "with_it": 4.96}, "d_band_centre_of_the_bonded_atoms_when_clean_eV": -0.72, "largest_move_of_a_slab_atom_Å": 0.26, "wavenumbers_cm-1": "71 204 289 319 414 980", "poses_and_their_eV_above_it_on_the_structures_mesh": [["N to 1 Al and 2 Co; Si to 1 Al and 2 Co", 0.0], ["N to 2 Al and 1 Co; Si to 2 Al and 2 Co", 0.04]], "structure_Å": "N1 0.00 0.00 1.13; Si2 -1.17 0.83 2.03; Al(s) 1.20 -0.85 0.05; Co(s) 0.04 1.56 -0.10; Co(s) -1.46 -0.55 -0.10; Al(s) -2.44 1.72 -0.08"}, "run_times": ["a search for a fragment's poses with the learned potential PET-MAD (66 atoms): 197 s on 16 vCPUs (Intel Xeon).", "relaxations with a learned potential, and not DFT (66 atoms): 4 s on one shared H100.", "rev-vdW-DF2 relaxation of a slab, 3 runs (64 to 66 atoms): 17 to 41 s each on 16 vCPUs (AMD EPYC, Intel Xeon).", "rev-vdW-DF2 single point on a slab, with a search for lower electronic states, 4 runs (64 to 66 atoms): 11 to 325 s each on 16 vCPUs (AMD EPYC).", "r²SCAN+rVV10 single point on a slab, with a search for lower electronic states, 2 runs (64 to 66 atoms): 62 to 113 s each on 16 vCPUs (AMD EPYC, Intel Xeon).", "optB88-vdW single point on a slab, with a search for lower electronic states, 2 runs (64 to 66 atoms): 23 to 24 s each on 16 vCPUs (AMD EPYC).", "RPBE single point on a slab, with a search for lower electronic states, 2 runs (64 to 66 atoms): 15 to 20 s each on 16 vCPUs (AMD EPYC).", "rev-vdW-DF2 force constants of an adsorbate by finite differences in the DFT code (66 atoms): 218 s on 16 vCPUs (Intel Xeon)."]}